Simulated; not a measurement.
{"formula": "CsAu2F7", "space_group": "C2/c", "property": "point defect", "of": {"defect": "F vacancy", "site": ["F", "8f", 0.1322, 0.0333, 0.0486]}, "method": {"name": "HSE06 supercell at one k-point, with the atoms held where r²SCAN left them after a search in PBEsol, and corrected for its size", "program": "VASP 6.6.1, with our DFT code for the band gap and the permittivities, and pydefect 0.10.1 for the correction", "known_error": "Seven anion vacancies' levels were 0.5 eV from measured ones on average."}, "notes": ["Only the nearest neighbours are listed, so longer bonds may be left out.", "The remaining notes are on the crystal's structure and ground state.", "In our tests on compounds of Rh, Ir, Pd, Pt or Au with oxygen or a halogen, the gap in r²SCAN was typically 30 to 50% narrower than HSE06's, which may itself be too wide.", "With spin–orbit coupling a gap in r²SCAN is usually too narrow, so it needn't be nearer the real one than the gap without."], "caution": "Some of these results are doubtful; see the notes after them.", "structure": {"cell": {"a": 11.452, "b": 10.803, "c": 7.464, "beta": 125.14}, "sites": [["Cs", "4e", 0, 0.193, 0.25], ["Au", "8f", 0.1868, 0.3999, 0.8533], ["F", "4e", 0, 0.6805, 0.25], ["F", "8f", 0.1322, 0.0333, 0.0486], ["F", "8f", 0.1421, 0.453, 0.4478], ["F", "8f", 0.2328, 0.2509, 0.7628]], "relaxed_in": "r²SCAN", "starting_structure": "a calculated one from the Materials Project"}, "values": {"host_band_gap_eV": 4.01, "stable_charges": [1, 0, -1], "transition_levels": [{"charges": "+1/0", "above_valence_band_eV": 1.68, "below_conduction_band_eV": 2.33}, {"charges": "0/-1", "above_valence_band_eV": 3.32, "below_conduction_band_eV": 0.69}]}, "ground_state": {"method": "r²SCAN", "program": "our DFT code", "energy_above_hull_meV_per_atom": 0, "magnetic_order": "none"}, "notes_on_the_results": {"notes": ["Charges from +1 to −3 were calculated, in a supercell of 80 atoms whose images lie 11.5 Å apart. There, at one mean-value k-point, away from Γ, VASP relaxed eleven defect structures with PBEsol, and then, with r²SCAN, the best at each charge that the defect held. A relaxation stops, often at its first step in the second functional, once it is predicted to gain under 4 meV more in the first or 8 meV in the second, and that gain is counted. One that runs out of steps may have up to 50 meV left. The size correction (after Kumagai and Oba) uses a static permittivity of 4.0 to 5.3 by axis. Of three sites it is on the one that is lowest at a charge of +1, by 0.09 and 1.42 eV in PBEsol. Its other charges were started only there, and on another site its levels may differ. Of the four sites that F has, only three were calculated.", "VASP then ran HSE06 on three of the defect's structures and on the perfect cell, with the atoms held. Those are the states that were stable in r²SCAN or might become so, and the hybrid hasn't tested any other charge. The valence-band top is the perfect cell's highest level, moved by r²SCAN's step from its k-point to the true top, and the gap of 4.0 eV is HSE06's by our DFT code. These values leave out spin–orbit coupling, which narrows the ground state's gap by 0.13 eV.", "As the Fermi level rises through the gap, the defect's charge goes from +1 to 0, then −1. (+1/0) lies 1.68 eV above the valence-band top and 2.33 eV below the conduction-band bottom. (0/−1) lies 3.32 eV above the valence-band top and 0.69 eV below the conduction-band bottom.", "Counting from the valence-band top, the study from r²SCAN's energies, in the same gap, has (+1/0) at 1.71 eV; (0/−1) at 3.16 eV.", "At a charge of +1, one F atom nearby moves 1.3 Å, to lie between two empty sites, and then has 2 Au at 2.02 to 2.04 Å, while 2 other F atoms move 0.7 to 0.8 Å. At a charge of 0, with one unpaired electron and 69% of the atoms' spin on one Au, its nearest Au (at first 1.90 Å away) moves about 0.4 Å inwards. At a charge of −1, its nearest Au (at first 1.90 Å away) moves about 0.55 Å inwards.", "In the study in r²SCAN, the last electron at a charge of −1 is bound hardly more deeply, if at all, than one that traps itself in the perfect crystal, which gains 0.93 eV with its self-interaction avoided. So it may belong or pass to the host, and that charge may not be stable. HSE06 often makes so wide a gap too narrow, by a few tenths of an eV or, in the widest, by over 2 eV, so levels may lie further from one edge or both than is given, and one just inside the true gap may be missed."]}, "run_times": {"this_property": ["Our DFT code, r²SCAN single point (20 atoms, 3×3×3 k-mesh): 12 s on 4 vCPUs (Intel Xeon).", "Our DFT code, HSE06 single point with band energies (20 atoms, 3×3×3 k-mesh, bands at 6 k-points): 2.6 min on 16 vCPUs (AMD EPYC).", "Our DFT code, r²SCAN single point with band energies (20 atoms, 48 k-points, bands at 4 k-points): 27 s on 4 vCPUs (Intel Xeon).", "Our DFT code, r²SCAN DFPT Γ-point phonons, permittivity and Born charges with their ground state (20 atoms, 45 k-points, further k-points of its own for the field's response): 76 s on 16 vCPUs (AMD EPYC).", "pydefect, finite-size charge corrections, 12 runs: 2 to 3 s each on 4 vCPUs, summing to 26 s.", "Its runs, timed or not, include those on the perfect crystal, and the semilocal search for the defect's structures."]}}